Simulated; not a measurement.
{"subject": "Diffusion of Li along the Σ5 (210)[001] symmetric tilt boundary of Mo (bcc)", "series": ["Solutes and the host's own atoms diffusing along the Σ5 (210)[001] symmetric tilt boundary of Mo (bcc), in which the moving element changes", "Diffusion of Li along grain boundaries of Mo (bcc), in which the boundary changes", "Diffusion of Li along the Σ5 (210)[001] symmetric tilt boundary of metals, in which the host changes"], "method": "Plane-wave PAW r²SCAN, at a cutoff of 450 eV, with no spin–orbit coupling, zero-point energy, tunnelling or entropy. The periodic cell has 146 sites and one defect, 7.0 Å from its images. Its size is fixed, as are the atoms at its second boundary, 13.1 Å away. The perfect crystal's cell has 128 sites, and meshes that are about as dense. A learned potential proposed the defect's forms and the hops between them, some of several atoms at once, within about 4.5 Å of the boundary. An optimiser of ours then relaxed on r²SCAN's forces the forms that might be lowest, and the forms and saddles of the lowest routes, aiming at 0.03 eV/Å, on 4 k-points and with a Gaussian smearing of 0.25 eV. Those runs had no spin. It passed by those of the host's hops that the potential, corrected by the case's DFT results, put about 0.3 eV or more under their route's top. For some lesser hop it found only a path that stays under the route's top, and no saddle. Hops in which atoms pass from site to site in a ring round the cell were left out. Each relaxed hop was traced from end to end, in steps that move no atom by more than about 1 Å, so a short one may have no points but its ends and its top. No frequencies were calculated. Each energy is a single point on 24 k-points, with a search for lower electronic states, extrapolated from a smearing of 0.15 eV. There the program solves a few k-points and interpolates to the rest, and the search's trials take a coarser mesh. The other methods are such single points on r²SCAN's deciding structures, on 24 k-points, scaled to their own volume of Mo: PBEsol (300 eV, lengths × 0.9932) and RPBE (300 eV, lengths × 1.008). Lengths, charges and moments are r²SCAN's. A route is a chain of hops that carries Li on without end, at least partly along the named direction, and its migration barrier is its highest point over that defect's lowest form. A guest and its vacancy or extra atom travel together, within about half the cell's width, so routes on which they part are left out. Each activation energy counts from the lowest state in its own cell, so where the boundary binds the mover it can have a higher one than the crystal and still carry more. An activation energy adds the cost of forming that defect from the lowest state of Li in the same cell, with the host's atoms taken from or given to the perfect crystal.", "known_errors": "In random cases without a gap, a second search, twice as hard and on another potential, changed the easiest direction's value by 0.03 eV on average (2% of the mean value), and by over 0.1 eV in 4 of 32, and the other direction's by 0.02 eV on average (1% of the mean value), and by over 0.1 eV in 3 of 32. In tests, mostly of metals' grain boundaries, a new search in a cell of about twice the area changed the easiest direction's value by 0.15 eV on average (8% of the mean value), and by over 0.1 eV in 7 of 12, and the other direction's by 0.13 eV on average (6% of the mean value), and by over 0.1 eV in 3 of 11. One ordered boundary or interface at 0 K isn't a real one, which is more disordered and has many routes.", "lab_check": "This sort missed its lab check, of activation energies in metals. Differences between guests in one metal were off by 0.41 eV, or 148% of their measured size. Differences between metals' self-diffusion were off by 0.50 eV, or 54% of their measured size. Most guests' measurements are of the triple product, which includes segregation, and were compared with the route's top over the guest in the perfect crystal. The median of three of our higher-energy boundaries stood for a polycrystal. Each was taken in its easiest direction, though a real polycrystal needs the harder ones too.", "clean_boundary": {"method": "r²SCAN", "crystal": "bcc", "sigma": 5, "disorientation_deg": 36.87, "energy_J_m2": 2.16, "excess_volume_A": 0.24, "work_of_separation_J_m2": 4.6, "roomiest_hole_radius_A": 2.07, "roomiest_hole_radius_in_the_bulk_A": 1.76, "repeat_in_coincidence_cells": 4, "found_by": "A search of 8,089 trials on interatomic potentials, ranked by the learned PET-MAD, varied the grains' slide, the boundary's number of atoms and its repeat, at the crystal's composition. r²SCAN relaxed the lowest candidates, and this is the lowest of those that ended soundly, or the simplest that ties with it. Another form lies within 3% of its energy."}, "doubts": ["Some of these results are doubtful; see the notes after them."], "in_the_perfect_crystal": [{"defect": "Li on a site", "searched": {"PET-MAD": {"starts": 5, "forms": 1}, "r²SCAN": {"forms": 1}}, "forms": [{"form": "A", "Li": {"neighbours_A": {"Mo": [2.74, 2.74, 2.75, 2.75, 2.75, 2.75, 2.75, 2.75, 3.11, 3.11, 3.11, 3.11, 3.11, 3.11]}, "next_atom_beyond_those_A": 4.45, "Voronoi_volume_A3": 15.7, "from_the_nearest_Mo_site_A": 0.0, "Bader_charge_e": 0.83}, "over_the_lowest_form_eV": {"r²SCAN": 0.0}}], "lowest_form_over_the_lowest_state_of_Li_here_eV": {"r²SCAN": 0.0, "PBEsol": 0.0, "RPBE": 0.0}}, {"defect": "Li in place of Mo, with one Mo vacancy", "searched": {"PET-MAD": {"starts": 25, "forms": 7, "paths": 17}, "r²SCAN": {"forms": 6, "paths": 2, "further_tops_looked_at": 4}}, "forms": [{"form": "A", "Li": {"neighbours_A": {"Mo": [2.73, 2.73, 2.73, 2.76, 2.76, 2.76, 2.84, 3.05, 3.05, 3.06, 3.17, 3.17, 3.17]}, "next_atom_beyond_those_A": 4.34, "Voronoi_volume_A3": 17.5, "from_the_nearest_Mo_site_A": 0.11, "Bader_charge_e": 0.83}, "emptiest_Mo_site_before_it_was_emptied": {"neighbours_A": {"Mo": [2.73, 2.73, 2.73, 2.73, 2.73, 2.73, 2.73, 2.73, 3.15, 3.15, 3.15, 3.15, 3.15, 3.15]}, "next_atom_beyond_those_A": 4.46, "Voronoi_volume_A3": 15.6}, "nearest_atom_to_that_site_now_A": 2.62, "Li_to_that_A": 2.62, "over_the_lowest_form_eV": {"r²SCAN": 0.0}}, {"form": "B", "Li": {"neighbours_A": {"Mo": [2.74, 2.74, 2.75, 2.75, 2.75, 2.75, 2.75, 2.76, 3.1, 3.11, 3.11, 3.11, 3.11, 3.11]}, "next_atom_beyond_those_A": 4.45, "Voronoi_volume_A3": 15.7, "from_the_nearest_Mo_site_A": 0.0, "Bader_charge_e": 0.83}, "emptiest_Mo_site_before_it_was_emptied": {"neighbours_A": {"Mo": [2.73, 2.73, 2.73, 2.73, 2.73, 2.73, 2.73, 2.73, 3.15, 3.15, 3.15, 3.15, 3.15, 3.15]}, "next_atom_beyond_those_A": 4.46, "Voronoi_volume_A3": 15.6}, "nearest_atom_to_that_site_now_A": 2.7, "Li_to_that_A": 5.22, "over_the_lowest_form_eV": {"r²SCAN": 0.02}}, {"form": "C", "Li": {"neighbours_A": {"Mo": [2.74, 2.74, 2.74, 2.75, 2.75, 2.75, 2.75, 2.75, 3.11, 3.11, 3.11, 3.11, 3.11, 3.11]}, "next_atom_beyond_those_A": 4.45, "Voronoi_volume_A3": 15.7, "from_the_nearest_Mo_site_A": 0.0, "Bader_charge_e": 0.83}, "emptiest_Mo_site_before_it_was_emptied": {"neighbours_A": {"Mo": [2.73, 2.73, 2.73, 2.73, 2.73, 2.73, 2.73, 2.73, 3.15, 3.15, 3.15, 3.15, 3.15, 3.15]}, "next_atom_beyond_those_A": 4.46, "Voronoi_volume_A3": 15.6}, "nearest_atom_to_that_site_now_A": 2.71, "Li_to_that_A": 7.05, "over_the_lowest_form_eV": {"r²SCAN": 0.05}}, {"form": "D", "Li": {"neighbours_A": {"Mo": [2.75, 2.75, 2.75, 2.75, 2.75, 2.75, 2.75, 2.75, 3.1, 3.1, 3.11, 3.11, 3.11, 3.11]}, "next_atom_beyond_those_A": 4.45, "Voronoi_volume_A3": 15.7, "from_the_nearest_Mo_site_A": 0.0, "Bader_charge_e": 0.83}, "emptiest_Mo_site_before_it_was_emptied": {"neighbours_A": {"Mo": [2.73, 2.73, 2.73, 2.73, 2.73, 2.73, 2.73, 2.73, 3.15, 3.15, 3.15, 3.15, 3.15, 3.15]}, "next_atom_beyond_those_A": 4.46, "Voronoi_volume_A3": 15.6}, "nearest_atom_to_that_site_now_A": 2.69, "Li_to_that_A": 4.45, "over_the_lowest_form_eV": {"r²SCAN": 0.09}}], "lowest_form_over_the_lowest_state_of_Li_here_eV": {"r²SCAN": 3.05, "PBEsol": 3.0, "RPBE": 2.77}, "main_hops": [{"hop": 1, "between_forms": ["A", "A"], "atoms_that_move_A": [["Li", 2.52]], "Li_at_the_top": {"neighbours_A": {"Mo": [2.66, 2.66, 2.66, 2.66, 2.66, 2.66]}, "next_atom_beyond_those_A": 3.38, "Voronoi_volume_A3": 19.3, "Bader_charge_e": 0.83}, "top_over_its_two_ends_eV": {"r²SCAN": [0.5, 0.5]}, "top_over_the_lowest_form_eV": {"r²SCAN": 0.5}}, {"hop": 2, "between_forms": ["A", "D"], "atoms_that_move_A": [["Mo", 2.67]], "Mo_at_the_top": {"neighbours_A": {"Mo": [2.64, 2.66, 2.66, 2.67, 2.68, 2.7]}, "next_atom_beyond_those_A": 3.28, "Voronoi_volume_A3": 19.2, "Bader_charge_e": 0.09}, "top_over_its_two_ends_eV": {"r²SCAN": [1.35, 1.25]}, "top_over_the_lowest_form_eV": {"r²SCAN": 1.35}}], "lowest_route_in_any_direction": {"hops_in_a_repeat": 7, "repeat_A": 2.74, "highest_hop": 2, "migration_barrier_eV": {"r²SCAN": 1.35, "PBEsol": 1.26, "RPBE": 1.19}}}, {"defect": "Li as an interstitial, or on a site beside an interstitial Mo atom", "searched": {"PET-MAD": {"starts": 59, "forms": 6, "paths": 396}, "r²SCAN": {"forms": 1, "paths": 2, "further_tops_looked_at": 49}}, "forms": [{"form": "A", "Li": {"neighbours_A": {"Mo": [2.03, 2.03, 2.31, 2.31, 2.32, 2.32]}, "next_atom_beyond_those_A": 3.51, "Voronoi_volume_A3": 10.8, "from_the_nearest_Mo_site_A": 1.57, "Bader_charge_e": 0.73}, "over_the_lowest_form_eV": {"r²SCAN": 0.0}}], "lowest_form_over_the_lowest_state_of_Li_here_eV": {"r²SCAN": 4.47, "PBEsol": 4.54, "RPBE": 4.44}, "main_hops": [{"hop": 1, "between_forms": ["A", "A"], "atoms_that_move_A": [["Li", 2.73]], "Li_at_the_top": {"neighbours_A": {"Mo": [1.97, 2.01, 2.25, 2.38, 2.44]}, "next_atom_beyond_those_A": 2.89, "Voronoi_volume_A3": 11.5, "Bader_charge_e": 0.74}, "top_over_its_two_ends_eV": {"r²SCAN": [0.15, 0.15]}, "top_over_the_lowest_form_eV": {"r²SCAN": 0.15}}], "lowest_route_in_any_direction": {"hops_in_a_repeat": 1, "repeat_A": 2.74, "highest_hop": 1, "migration_barrier_eV": {"r²SCAN": 0.15, "PBEsol": 0.17, "RPBE": 0.14}}}], "at_the_boundary": [{"defect": "Li on a site", "searched": {"PET-MAD": {"starts": 43, "forms": 27}, "r²SCAN": {"forms": 2}}, "forms": [{"form": "A", "Li": {"height_A": 0.43, "neighbours_A": {"Mo": [2.44, 2.5, 2.53, 2.59, 2.7, 2.73, 2.73, 2.79, 2.93, 3.08]}, "next_atom_beyond_those_A": 3.52, "Voronoi_volume_A3": 14.9, "from_the_nearest_Mo_site_A": 0.28, "Bader_charge_e": 0.8}, "over_the_lowest_form_eV": {"r²SCAN": 0.0}}], "lowest_form_over_the_lowest_state_of_Li_here_eV": {"r²SCAN": 0.0, "PBEsol": 0.0, "RPBE": 0.0}}, {"defect": "Li in place of Mo, with one Mo vacancy", "searched": {"PET-MAD": {"starts": 329, "forms": 332, "paths": 407}, "r²SCAN": {"forms": 51, "paths": 20, "further_tops_looked_at": 13}}, "forms": [{"form": "A", "Li": {"height_A": 1.07, "neighbours_A": {"Mo": [2.55, 2.55, 2.65, 2.65, 2.71, 2.75, 2.82, 2.84, 3.04, 3.06, 3.26, 3.28]}, "next_atom_beyond_those_A": 4.13, "Voronoi_volume_A3": 15.6, "from_the_nearest_Mo_site_A": 0.3, "Bader_charge_e": 0.81}, "emptiest_Mo_site_before_it_was_emptied": {"height_A": 0.29, "neighbours_A": {"Mo": [2.51, 2.57, 2.59, 2.64, 2.72, 2.76, 2.78, 2.94, 3.03]}, "next_atom_beyond_those_A": 3.26, "Voronoi_volume_A3": 15.8}, "nearest_atom_to_that_site_now_A": 1.49, "Li_to_that_A": 3.23, "host_atoms_well_off_their_sites": 3, "over_the_lowest_form_eV": {"r²SCAN": 0.0}}, {"form": "B", "Li": {"height_A": 1.06, "neighbours_A": {"Mo": [2.54, 2.55, 2.64, 2.66, 2.71, 2.76, 2.81, 2.84, 3.04, 3.07, 3.25, 3.29]}, "next_atom_beyond_those_A": 4.13, "Voronoi_volume_A3": 15.6, "from_the_nearest_Mo_site_A": 0.37, "Bader_charge_e": 0.81}, "emptiest_Mo_site_before_it_was_emptied": {"height_A": 0.29, "neighbours_A": {"Mo": [2.51, 2.57, 2.59, 2.64, 2.72, 2.76, 2.78, 2.94, 3.03]}, "next_atom_beyond_those_A": 3.26, "Voronoi_volume_A3": 15.8}, "nearest_atom_to_that_site_now_A": 1.37, "Li_to_that_A": 5.58, "host_atoms_well_off_their_sites": 2, "over_the_lowest_form_eV": {"r²SCAN": 0.02}}, {"form": "C", "Li": {"height_A": 1.07, "neighbours_A": {"Mo": [2.55, 2.55, 2.65, 2.65, 2.7, 2.76, 2.81, 2.84, 3.04, 3.05, 3.26, 3.29]}, "next_atom_beyond_those_A": 4.14, "Voronoi_volume_A3": 15.6, "from_the_nearest_Mo_site_A": 0.34, "Bader_charge_e": 0.81}, "emptiest_Mo_site_before_it_was_emptied": {"height_A": 0.29, "neighbours_A": {"Mo": [2.51, 2.57, 2.59, 2.64, 2.72, 2.76, 2.78, 2.94, 3.03]}, "next_atom_beyond_those_A": 3.26, "Voronoi_volume_A3": 15.8}, "nearest_atom_to_that_site_now_A": 1.46, "Li_to_that_A": 3.3, "host_atoms_well_off_their_sites": 2, "over_the_lowest_form_eV": {"r²SCAN": 0.03}}, {"form": "D", "Li": {"height_A": 2.4, "neighbours_A": {"Mo": [2.61, 2.63, 2.65, 2.79, 2.81, 2.82, 2.89, 2.96, 3.06, 3.09, 3.21]}, "next_atom_beyond_those_A": 3.63, "Voronoi_volume_A3": 17.0, "from_the_nearest_Mo_site_A": 0.07, "Bader_charge_e": 0.82}, "emptiest_Mo_site_before_it_was_emptied": {"height_A": 0.29, "neighbours_A": {"Mo": [2.51, 2.57, 2.59, 2.64, 2.72, 2.76, 2.78, 2.94, 3.03]}, "next_atom_beyond_those_A": 3.26, "Voronoi_volume_A3": 15.8}, "nearest_atom_to_that_site_now_A": 1.63, "Li_to_that_A": 2.77, "host_atoms_well_off_their_sites": 4, "over_the_lowest_form_eV": {"r²SCAN": 0.03}}, {"form": "E", "Li": {"height_A": 0.17, "neighbours_A": {"Mo": [2.59, 2.67, 2.73, 2.84, 2.88, 2.91, 2.91, 3.18, 3.19, 3.24, 3.3, 3.33]}, "next_atom_beyond_those_A": 3.88, "Voronoi_volume_A3": 18.6, "from_the_nearest_Mo_site_A": 0.9, "Bader_charge_e": 0.83}, "emptiest_Mo_site_before_it_was_emptied": {"height_A": 0.29, "neighbours_A": {"Mo": [2.51, 2.57, 2.59, 2.64, 2.72, 2.76, 2.78, 2.94, 3.03]}, "next_atom_beyond_those_A": 3.26, "Voronoi_volume_A3": 15.8}, "nearest_atom_to_that_site_now_A": 1.68, "Li_to_that_A": 1.68, "host_atoms_well_off_their_sites": 1, "over_the_lowest_form_eV": {"r²SCAN": 0.07}}, {"form": "F", "Li": {"height_A": 2.37, "neighbours_A": {"Mo": [2.6, 2.63, 2.69, 2.73, 2.77, 2.78, 2.88, 2.97, 3.07, 3.08, 3.14, 3.16]}, "next_atom_beyond_those_A": 3.86, "Voronoi_volume_A3": 16.5, "from_the_nearest_Mo_site_A": 0.16, "Bader_charge_e": 0.82}, "emptiest_Mo_site_before_it_was_emptied": {"height_A": 0.29, "neighbours_A": {"Mo": [2.51, 2.57, 2.59, 2.64, 2.72, 2.76, 2.78, 2.94, 3.03]}, "next_atom_beyond_those_A": 3.26, "Voronoi_volume_A3": 15.8}, "nearest_atom_to_that_site_now_A": 1.31, "Li_to_that_A": 2.78, "host_atoms_well_off_their_sites": 2, "over_the_lowest_form_eV": {"r²SCAN": 0.28}}, {"form": "G", "Li": {"height_A": 1.0, "neighbours_A": {"Mo": [2.6, 2.61, 2.64, 2.67, 2.74, 2.87, 2.88, 2.98, 3.02, 3.14, 3.26, 3.33]}, "next_atom_beyond_those_A": 4.05, "Voronoi_volume_A3": 16.7, "from_the_nearest_Mo_site_A": 0.42, "Bader_charge_e": 0.82}, "emptiest_Mo_site_before_it_was_emptied": {"height_A": 1.05, "neighbours_A": {"Mo": [2.58, 2.65, 2.65, 2.66, 2.69, 2.72, 2.86, 2.94, 3.05, 3.11, 3.13, 3.18, 3.3]}, "next_atom_beyond_those_A": 4.13, "Voronoi_volume_A3": 15.7}, "nearest_atom_to_that_site_now_A": 2.0, "Li_to_that_A": 2.55, "host_atoms_well_off_their_sites": 6, "over_the_lowest_form_eV": {"r²SCAN": 1.08}}, {"form": "H", "Li": {"height_A": 0.02, "neighbours_A": {"Mo": [2.25, 2.27, 2.49, 2.57, 2.62, 2.64, 2.73, 2.78]}, "next_atom_beyond_those_A": 3.12, "Voronoi_volume_A3": 13.6, "from_the_nearest_Mo_site_A": 1.75, "Bader_charge_e": 0.78}, "emptiest_Mo_site_before_it_was_emptied": {"height_A": 1.01, "neighbours_A": {"Mo": [2.57, 2.58, 2.64, 2.65, 2.72, 2.75, 2.8, 3.01, 3.05, 3.17, 3.19]}, "next_atom_beyond_those_A": 3.34, "Voronoi_volume_A3": 16.0}, "nearest_atom_to_that_site_now_A": 2.19, "Li_to_that_A": 3.33, "host_atoms_well_off_their_sites": 4, "over_the_lowest_form_eV": {"r²SCAN": 1.97}}, {"form": "I", "Li": {"height_A": 1.08, "neighbours_A": {"Mo": [2.59, 2.6, 2.62, 2.62, 2.74, 2.74, 2.75, 2.85, 3.09, 3.18, 3.19]}, "next_atom_beyond_those_A": 3.62, "Voronoi_volume_A3": 16.1, "from_the_nearest_Mo_site_A": 0.14, "Bader_charge_e": 0.81}, "emptiest_Mo_site_before_it_was_emptied": {"height_A": 1.51, "neighbours_A": {"Mo": [2.69, 2.69, 2.76, 2.76, 2.79, 2.8, 2.83]}, "next_atom_beyond_those_A": 3.17, "Voronoi_volume_A3": 17.5}, "nearest_atom_to_that_site_now_A": 2.56, "Li_to_that_A": 3.32, "over_the_lowest_form_eV": {"r²SCAN": 2.38}}], "lowest_form_over_the_lowest_state_of_Li_here_eV": {"r²SCAN": 0.67, "PBEsol": 0.67, "RPBE": 0.57}, "main_hops": [{"hop": 1, "between_forms": ["one that isn't listed", "one that isn't listed"], "atoms_that_move_A": [["Li", 2.76], ["Mo", 2.55], ["Mo", 1.29], ["Mo", 1.28], ["Mo", 1.23]], "Li_at_the_top": {"height_A": 0.34, "neighbours_A": {"Mo": [2.5, 2.59, 2.61, 2.64, 2.65, 2.77, 2.87, 2.91, 3.13]}, "next_atom_beyond_those_A": 3.43, "Voronoi_volume_A3": 16.5, "Bader_charge_e": 0.81}, "top_over_the_lowest_form_eV": {"r²SCAN": 1.48}}, {"hop": 2, "between_forms": ["one that isn't listed", "one that isn't listed"], "atoms_that_move_A": [["Mo", 2.62], ["Li", 2.56]], "Li_at_the_top": {"height_A": 0.37, "neighbours_A": {"Mo": [2.47, 2.57, 2.62, 2.63, 2.67, 2.75, 2.87, 2.89, 3.1]}, "next_atom_beyond_those_A": 3.44, "Voronoi_volume_A3": 16.4, "Bader_charge_e": 0.81}, "top_over_the_lowest_form_eV": {"r²SCAN": 1.49}}, {"hop": 3, "between_forms": ["one that isn't listed", "one that isn't listed"], "atoms_that_move_A": [["Li", 2.69], ["Mo", 2.58], ["Mo", 2.01], ["Mo", 2.0], ["Mo", 1.98]], "Li_at_the_top": {"height_A": 0.33, "neighbours_A": {"Mo": [2.5, 2.6, 2.62, 2.63, 2.63, 2.77, 2.89, 2.91, 3.16]}, "next_atom_beyond_those_A": 3.41, "Voronoi_volume_A3": 16.6, "Bader_charge_e": 0.81}, "top_over_the_lowest_form_eV": {"r²SCAN": 1.49}}, {"hop": 4, "between_forms": ["F", "E"], "atoms_that_move_A": [["Li", 2.71], ["Mo", 2.58], ["Mo", 2.04], ["Mo", 2.02], ["Mo", 2.0]], "Li_at_the_top": {"height_A": 0.33, "neighbours_A": {"Mo": [2.5, 2.61, 2.63, 2.63, 2.64, 2.77, 2.89, 2.91, 3.15]}, "next_atom_beyond_those_A": 3.42, "Voronoi_volume_A3": 16.7, "Bader_charge_e": 0.81}, "top_over_its_two_ends_eV": {"r²SCAN": [1.22, 1.43]}, "top_over_the_lowest_form_eV": {"r²SCAN": 1.51}}, {"hop": 5, "between_forms": ["H", "B"], "atoms_that_move_A": [["Li", 3.03]], "Li_at_the_top": {"height_A": 0.36, "neighbours_A": {"Mo": [2.22, 2.29, 2.45, 2.68]}, "next_atom_beyond_those_A": 2.91, "Voronoi_volume_A3": 16.6, "Bader_charge_e": 0.8}, "top_over_its_two_ends_eV": {"r²SCAN": [0.59, 2.53]}, "top_over_the_lowest_form_eV": {"r²SCAN": 2.56}}, {"hop": 6, "between_forms": ["G", "I"], "atoms_that_move_A": [["Mo", 2.51], ["Mo", 1.27], ["Mo", 1.17], ["Mo", 1.09], ["Mo", 1.0], ["Mo", 0.97], ["Mo", 0.89]], "Mo_at_the_top": {"height_A": 1.02, "neighbours_A": {"Li": [2.53], "Mo": [2.55, 2.79, 2.79, 2.81, 2.85, 2.93, 2.98, 3.01]}, "next_atom_beyond_those_A": 3.3, "Voronoi_volume_A3": 18.9, "Bader_charge_e": -0.07}, "top_over_its_two_ends_eV": {"r²SCAN": [1.59, 0.3]}, "top_over_the_lowest_form_eV": {"r²SCAN": 2.67}}], "lowest_route_along_[001]": {"hops_in_a_repeat": 25, "repeat_A": {"[001]": 12.6, "[1-20]": 0.0}, "highest_hop": 4, "migration_barrier_eV": {"r²SCAN": 1.51, "PBEsol": 1.48, "RPBE": 1.36}}, "lowest_route_along_[1-20]": {"highest_hop": 6, "migration_barrier_eV": {"r²SCAN": 2.67, "PBEsol": 2.73, "RPBE": 2.52}}}, {"defect": "Li as an interstitial, or on a site beside an interstitial Mo atom", "searched": {"PET-MAD": {"starts": 340, "forms": 112, "paths": 890}, "r²SCAN": {"forms": 21, "paths": 25, "further_tops_looked_at": 18}}, "forms": [{"form": "A", "Li": {"height_A": 0.0, "neighbours_A": {"Mo": [2.21, 2.21]}, "next_atom_beyond_those_A": 2.52, "Voronoi_volume_A3": 13.4, "from_the_nearest_Mo_site_A": 1.75, "Bader_charge_e": 0.78}, "over_the_lowest_form_eV": {"r²SCAN": 0.0}}, {"form": "B", "Li": {"height_A": 0.0, "neighbours_A": {"Mo": [2.2, 2.2]}, "next_atom_beyond_those_A": 2.51, "Voronoi_volume_A3": 13.4, "from_the_nearest_Mo_site_A": 1.69, "Bader_charge_e": 0.78}, "over_the_lowest_form_eV": {"r²SCAN": 0.06}}, {"form": "C", "Li": {"height_A": 0.01, "neighbours_A": {"Mo": [2.2, 2.21]}, "next_atom_beyond_those_A": 2.51, "Voronoi_volume_A3": 13.4, "from_the_nearest_Mo_site_A": 1.67, "Bader_charge_e": 0.78}, "over_the_lowest_form_eV": {"r²SCAN": 0.07}}, {"form": "D", "Li": {"height_A": 1.11, "neighbours_A": {"Mo": [2.26, 2.26, 2.34, 2.35, 2.35, 2.41, 2.41, 2.69]}, "next_atom_beyond_those_A": 3.03, "Voronoi_volume_A3": 11.1, "from_the_nearest_Mo_site_A": 1.82, "Bader_charge_e": 0.76}, "over_the_lowest_form_eV": {"r²SCAN": 0.79}}], "lowest_form_over_the_lowest_state_of_Li_here_eV": {"r²SCAN": 0.73, "PBEsol": 0.82, "RPBE": 0.81}, "main_hops": [{"hop": 1, "between_forms": ["one that isn't listed", "C"], "atoms_that_move_A": [["Mo", 1.64], ["Mo", 1.64], ["Mo", 1.57], ["Li", 1.57], ["Mo", 1.56], ["Mo", 1.53]], "Li_at_the_top": {"height_A": 0.2, "neighbours_A": {"Mo": [2.17, 2.34, 2.37, 2.55, 2.56, 2.7, 2.8]}, "next_atom_beyond_those_A": 3.24, "Voronoi_volume_A3": 14.2, "Bader_charge_e": 0.78}, "top_over_the_lowest_form_eV": {"r²SCAN": 0.54}}, {"hop": 2, "between_forms": ["B", "B"], "atoms_that_move_A": [["Li", 3.14]], "Li_at_the_top": {"height_A": 0.01, "neighbours_A": {"Mo": [2.18, 2.18, 2.37]}, "next_atom_beyond_those_A": 2.86, "Voronoi_volume_A3": 14.3, "Bader_charge_e": 0.78}, "top_over_its_two_ends_eV": {"r²SCAN": [0.55, 0.55]}, "top_over_the_lowest_form_eV": {"r²SCAN": 0.61}}, {"hop": 3, "between_forms": ["B", "one that isn't listed"], "atoms_that_move_A": [["Mo", 2.66], ["Mo", 2.57], ["Mo", 2.17], ["Li", 1.5]], "Li_at_the_top": {"height_A": 0.3, "neighbours_A": {"Mo": [2.31, 2.41, 2.45]}, "next_atom_beyond_those_A": 2.72, "Voronoi_volume_A3": 15.1, "Bader_charge_e": 0.8}, "top_over_the_lowest_form_eV": {"r²SCAN": 2.08}}, {"hop": 4, "between_forms": ["D", "C"], "atoms_that_move_A": [["Li", 2.97], ["Mo", 1.1], ["Mo", 0.85], ["Mo", 0.84], ["Mo", 0.8]], "Li_at_the_top": {"height_A": 0.81, "neighbours_A": {"Mo": [2.17, 2.25, 2.25, 2.37, 2.46]}, "next_atom_beyond_those_A": 3.08, "Voronoi_volume_A3": 14.0, "Bader_charge_e": 0.77}, "top_over_its_two_ends_eV": {"r²SCAN": [1.38, 2.1]}, "top_over_the_lowest_form_eV": {"r²SCAN": 2.17}}], "lowest_route_along_[001]": {"highest_hop": 2, "migration_barrier_eV": {"r²SCAN": 0.61, "PBEsol": 0.64, "RPBE": 0.59}}, "lowest_route_along_[1-20]": {"hops_in_a_repeat": 10, "repeat_A": {"[001]": 0.0, "[1-20]": 7.05}, "highest_hop": 4, "migration_barrier_eV": {"r²SCAN": 2.17, "PBEsol": 2.07, "RPBE": 1.98}}}], "result": {"in the perfect crystal": {"carried_in_r²SCAN_by": "Li in place of Mo, with one Mo vacancy", "activation_energy_eV": {"r²SCAN": 4.4, "PBEsol": 4.25, "RPBE": 3.96}}, "along [001]": {"carried_in_r²SCAN_by": "Li as an interstitial, or on a site beside an interstitial Mo atom", "activation_energy_eV": {"r²SCAN": 1.34, "PBEsol": 1.46, "RPBE": 1.4}}, "along [1-20]": {"carried_in_r²SCAN_by": "Li as an interstitial, or on a site beside an interstitial Mo atom", "activation_energy_eV": {"r²SCAN": 2.9, "PBEsol": 2.9, "RPBE": 2.79}}, "segregation_energy_eV_negative_if_bound": {"r²SCAN": -0.56, "PBEsol": -0.45, "RPBE": -0.43}, "easiest_top_over_the_lowest_state_in_the_perfect_crystal_eV": {"r²SCAN": 0.78, "PBEsol": 1.01, "RPBE": 0.96}, "easiest_direction_less_the_perfect_crystal_eV": {"r²SCAN": -3.06, "PBEsol": -2.79, "RPBE": -2.57}, "agreement": "The methods agree on the sign. In r²SCAN, PBEsol and RPBE the activation energy is lower along the boundary. They span 0.49 eV, or 16% of the largest.", "with_the_segregation_energy_counted": {"about": "That difference plus the segregation energy is the change in the activation energy of the flux of Li, while it's dilute and in equilibrium with the perfect crystal. A strongly bound one soon fills its sites, and then gains less.", "easiest_direction_less_the_perfect_crystal_eV": {"r²SCAN": -3.62, "PBEsol": -3.24, "RPBE": -3.0}, "agreement": "The methods agree on the sign. In r²SCAN, PBEsol and RPBE that flux has a lower activation energy along the boundary. They span 0.62 eV, or 17% of the largest."}, "log10_rates": {"about": "The common logarithm of (kT/h) exp(−E/kT), per second, with that activation energy as E. The prefactor is assumed, and entropies and correlation are left out, so it may be off by a few powers of ten.", "at_100_C": {"easiest direction": {"r²SCAN": -5.2, "PBEsol": -6.8, "RPBE": -6.0, "spread": 1.6}, "perfect crystal": {"r²SCAN": -46.5, "PBEsol": -44.5, "RPBE": -40.6, "spread": 5.9}}, "at_400_C": {"easiest direction": {"r²SCAN": 3.1, "PBEsol": 2.2, "RPBE": 2.7, "spread": 0.9}, "perfect crystal": {"r²SCAN": -19.8, "PBEsol": -18.7, "RPBE": -16.5, "spread": 3.3}}}}, "structures": {"of": "Li as an interstitial, or on a site beside an interstitial Mo atom, at the boundary, relaxed in r²SCAN", "cell_A": [[12.6031, 0.0, 0.0], [0.0, 7.0453, 0.0], [0.0, 0.0, 26.1918]], "boundary_at_z_A": 13.1, "symbols": "Mo Mo Mo Mo Mo Mo Mo Mo Mo Mo Mo Mo Mo Mo Mo Mo Mo Mo Mo Mo Mo Mo Mo Mo Mo Mo Mo Mo Mo Mo Mo Mo Mo Mo Mo Mo Mo Mo Mo Mo Mo Mo Mo Mo Mo Mo Mo Mo Mo Mo Mo Mo Mo Mo Mo Mo Mo Mo Mo Mo Mo Mo Mo Mo Mo Mo Mo Mo Mo Mo Mo Mo Mo Mo Mo Mo Mo Mo Mo Mo Mo Mo Mo Mo Mo Mo Mo Mo Mo Mo Mo Mo Mo Mo Mo Mo Mo Mo Mo Mo Mo Mo Mo Mo Mo Mo Mo Mo Mo Mo Mo Mo Mo Mo Mo Mo Mo Mo Mo Mo Mo Mo Mo Mo Mo Mo Mo Mo Mo Mo Mo Mo Mo Mo Mo Mo Mo Mo Mo Mo Mo Mo Mo Mo Mo Mo Li", "lowest_form_A": [[9.45, 1.68, 0.0], [4.4, 1.76, 0.13], [6.96, 1.77, 0.29], [11.81, 4.15, 1.01], [2.4, 4.18, 1.03], [8.64, 4.18, 1.04], [5.54, 4.22, 1.05], [0.78, 6.44, 1.41], [10.29, 6.4, 1.43], [3.93, 6.38, 1.48], [7.13, 6.35, 1.51], [11.78, 6.35, 24.68], [2.38, 6.38, 24.72], [8.61, 6.4, 24.76], [5.52, 6.44, 24.79], [0.76, 4.22, 25.15], [10.26, 4.18, 25.15], [3.9, 4.18, 25.16], [7.09, 4.15, 25.18], [11.94, 1.77, 25.9], [1.9, 1.76, 26.06], [11.84, 1.42, 2.27], [2.45, 1.41, 2.37], [8.68, 1.39, 2.44], [5.55, 1.38, 2.48], [0.83, 3.53, 3.02], [10.26, 3.52, 3.03], [4.0, 3.54, 3.06], [7.12, 3.53, 3.08], [11.86, 5.67, 3.64], [2.41, 5.66, 3.69], [8.71, 5.66, 3.71], [5.56, 5.66, 3.74], [0.84, 0.7, 4.38], [10.3, 0.69, 4.4], [3.98, 0.7, 4.44], [7.13, 0.7, 4.46], [11.87, 2.83, 5.08], [2.42, 2.84, 5.13], [8.71, 2.84, 5.15], [5.57, 2.84, 5.19], [0.86, 4.94, 5.78], [10.3, 4.93, 5.78], [4.0, 4.94, 5.84], [7.15, 4.94, 5.85], [11.88, 7.05, 6.47], [2.44, 0.01, 6.52], [8.73, 7.04, 6.54], [5.58, 0.0, 6.58], [0.87, 2.12, 7.19], [10.31, 2.11, 7.2], [4.01, 2.12, 7.26], [7.15, 2.11, 7.27], [11.9, 4.22, 7.86], [2.45, 4.22, 7.9], [8.74, 4.22, 7.94], [5.59, 4.22, 7.98], [0.88, 6.36, 8.59], [10.31, 6.33, 8.56], [4.03, 6.36, 8.66], [7.17, 6.35, 8.69], [11.91, 1.41, 9.26], [2.45, 1.4, 9.36], [8.75, 1.39, 9.34], [5.6, 1.38, 9.43], [0.86, 3.53, 9.97], [10.34, 3.55, 9.98], [4.01, 3.52, 10.05], [7.19, 3.53, 10.08], [11.93, 5.66, 10.58], [2.44, 5.66, 10.62], [8.83, 5.65, 10.76], [5.6, 5.62, 10.82], [0.93, 0.7, 11.58], [10.5, 0.72, 11.24], [4.05, 0.66, 11.65], [7.16, 0.59, 11.65], [11.9, 2.81, 12.0], [2.38, 2.9, 12.06], [8.76, 2.76, 12.04], [5.54, 2.9, 12.09], [0.69, 5.3, 12.8], [10.77, 5.05, 12.93], [3.15, 5.46, 13.1], [8.13, 5.05, 13.26], [5.61, 5.3, 13.4], [0.76, 2.9, 14.1], [10.15, 2.76, 14.16], [3.92, 2.9, 14.13], [7.01, 2.81, 14.19], [11.75, 0.59, 14.54], [2.26, 0.66, 14.54], [8.4, 0.72, 14.95], [5.37, 0.7, 14.61], [0.71, 5.62, 15.37], [10.08, 5.65, 15.43], [3.86, 5.66, 15.57], [6.98, 5.66, 15.62], [11.71, 3.53, 16.11], [2.29, 3.53, 16.14], [8.57, 3.54, 16.22], [5.44, 3.53, 16.22], [0.7, 1.38, 16.76], [10.16, 1.39, 16.86], [3.85, 1.4, 16.83], [6.99, 1.41, 16.93], [11.73, 6.35, 17.51], [2.27, 6.36, 17.53], [8.59, 6.33, 17.63], [5.42, 6.36, 17.6], [0.71, 4.22, 18.21], [10.17, 4.22, 18.25], [3.86, 4.22, 18.29], [7.01, 4.22, 18.33], [11.75, 2.11, 18.92], [2.29, 2.12, 18.93], [8.6, 2.11, 18.99], [5.43, 2.12, 19.0], [0.72, 0.0, 19.61], [10.18, 7.04, 19.66], [3.86, 0.01, 19.67], [7.02, 7.05, 19.72], [11.76, 4.94, 20.34], [2.3, 4.94, 20.36], [8.61, 4.93, 20.4], [5.45, 4.94, 20.41], [0.73, 2.84, 21.0], [10.19, 2.84, 21.04], [3.88, 2.84, 21.06], [7.03, 2.83, 21.11], [11.77, 0.7, 21.74], [2.32, 0.7, 21.75], [8.61, 0.69, 21.79], [5.46, 0.7, 21.81], [0.74, 5.66, 22.45], [10.2, 5.66, 22.48], [3.89, 5.66, 22.5], [7.04, 5.67, 22.55], [11.79, 3.53, 23.11], [2.31, 3.54, 23.13], [8.65, 3.52, 23.16], [5.47, 3.53, 23.18], [0.75, 1.38, 23.71], [10.23, 1.39, 23.75], [3.85, 1.41, 23.82], [7.06, 1.42, 23.93], [9.45, 0.14, 13.1]], "top_of_the_easiest_route_A": [[9.45, 1.68, 0.0], [4.4, 1.76, 0.13], [6.96, 1.77, 0.29], [11.81, 4.15, 1.01], [2.4, 4.18, 1.03], [8.64, 4.18, 1.04], [5.54, 4.22, 1.05], [0.78, 6.44, 1.41], [10.29, 6.4, 1.43], [3.93, 6.38, 1.48], [7.13, 6.35, 1.51], [11.78, 6.35, 24.68], [2.38, 6.38, 24.72], [8.61, 6.4, 24.76], [5.52, 6.44, 24.79], [0.76, 4.22, 25.15], [10.26, 4.18, 25.15], [3.9, 4.18, 25.16], [7.09, 4.15, 25.18], [11.94, 1.77, 25.9], [1.9, 1.76, 26.06], [11.83, 1.42, 2.27], [2.44, 1.41, 2.36], [8.67, 1.39, 2.45], [5.54, 1.38, 2.47], [0.82, 3.53, 3.02], [10.25, 3.52, 3.03], [3.99, 3.53, 3.05], [7.11, 3.53, 3.08], [11.85, 5.67, 3.66], [2.39, 5.67, 3.68], [8.7, 5.65, 3.71], [5.54, 5.66, 3.73], [0.82, 0.7, 4.38], [10.28, 0.69, 4.41], [3.96, 0.7, 4.43], [7.13, 0.7, 4.45], [11.85, 2.83, 5.1], [2.39, 2.84, 5.12], [8.7, 2.84, 5.16], [5.55, 2.84, 5.17], [0.82, 4.94, 5.79], [10.28, 4.94, 5.81], [3.98, 4.94, 5.81], [7.13, 4.95, 5.84], [11.85, 7.05, 6.5], [2.4, 0.0, 6.5], [8.71, 7.05, 6.54], [5.56, 0.01, 6.55], [0.82, 2.11, 7.21], [10.28, 2.11, 7.23], [3.98, 2.13, 7.22], [7.15, 2.12, 7.24], [11.86, 4.22, 7.88], [2.4, 4.23, 7.9], [8.72, 4.22, 7.94], [5.56, 4.23, 7.95], [0.84, 6.35, 8.61], [10.28, 6.35, 8.63], [3.99, 6.34, 8.59], [7.14, 6.35, 8.66], [11.86, 1.4, 9.33], [2.41, 1.4, 9.3], [8.71, 1.39, 9.38], [5.58, 1.41, 9.35], [0.82, 3.53, 9.99], [10.3, 3.51, 10.02], [3.96, 3.57, 10.01], [7.15, 3.52, 10.05], [11.86, 5.66, 10.6], [2.39, 5.66, 10.66], [8.78, 5.64, 10.72], [5.62, 5.62, 10.78], [0.81, 0.68, 11.5], [10.25, 0.66, 11.63], [4.18, 0.73, 11.26], [7.14, 0.61, 11.68], [11.85, 2.83, 12.04], [2.31, 2.74, 12.02], [8.72, 2.86, 12.06], [5.52, 2.92, 12.06], [0.65, 5.33, 12.81], [10.7, 5.27, 12.98], [3.13, 4.88, 13.12], [8.17, 5.27, 13.2], [5.62, 5.33, 13.38], [0.78, 2.91, 14.13], [10.19, 2.86, 14.13], [3.99, 2.74, 14.17], [7.05, 2.83, 14.15], [11.76, 0.6, 14.51], [2.12, 0.73, 14.94], [8.65, 0.66, 14.56], [5.49, 0.68, 14.69], [0.7, 5.62, 15.42], [10.13, 5.64, 15.46], [3.91, 5.67, 15.54], [7.05, 5.66, 15.59], [11.76, 3.52, 16.14], [2.34, 3.56, 16.18], [8.6, 3.51, 16.17], [5.48, 3.53, 16.2], [0.72, 1.41, 16.84], [10.19, 1.39, 16.81], [3.89, 1.4, 16.9], [7.05, 1.4, 16.86], [11.76, 6.35, 17.53], [2.31, 6.34, 17.61], [8.62, 6.35, 17.56], [5.46, 6.35, 17.59], [0.74, 4.22, 18.24], [10.19, 4.22, 18.25], [3.9, 4.23, 18.3], [7.05, 4.22, 18.31], [11.76, 2.12, 18.95], [2.32, 2.13, 18.97], [8.62, 2.11, 18.96], [5.48, 2.11, 18.98], [0.74, 0.01, 19.64], [10.2, 7.05, 19.65], [3.9, 0.0, 19.69], [7.05, 7.05, 19.69], [11.78, 4.95, 20.35], [2.33, 4.94, 20.39], [8.63, 4.94, 20.38], [5.48, 4.94, 20.4], [0.75, 2.84, 21.02], [10.2, 2.84, 21.03], [3.91, 2.84, 21.08], [7.06, 2.83, 21.1], [11.78, 0.7, 21.75], [2.34, 0.7, 21.76], [8.62, 0.69, 21.78], [5.49, 0.7, 21.81], [0.76, 5.66, 22.46], [10.21, 5.66, 22.48], [3.91, 5.66, 22.51], [7.06, 5.67, 22.54], [11.8, 3.53, 23.11], [2.32, 3.53, 23.14], [8.65, 3.53, 23.16], [5.48, 3.52, 23.18], [0.76, 1.38, 23.72], [10.23, 1.4, 23.74], [3.86, 1.41, 23.83], [7.07, 1.42, 23.92], [3.14, 0.2, 13.09]]}, "notes_on_the_results": {"doubts": ["For Li in place of Mo, with one Mo vacancy, at the boundary: its highest hop along [001] moves 5 atoms at once, by 11.3 Å in all, in a cell only 7.0 Å wide, so its barrier may depend on that width.", "For Li in place of Mo, with one Mo vacancy, at the boundary: its highest hop along [1-20] moves 7 atoms at once, by 8.9 Å in all, in a cell only 7.0 Å wide, so its barrier may depend on that width.", "For Li as an interstitial, or on a site beside an interstitial Mo atom, at the boundary: its highest hop along [1-20] moves 5 atoms at once, by 6.6 Å in all, in a cell only 7.0 Å wide, so its barrier may depend on that width."]}, "run_times": ["search for forms and paths on the learned potential PET-MAD, 47 runs (127 to 147 atoms): 2 to 4,177 s each on 8 vCPUs (AMD EPYC 9755).", "search for forms and paths on the learned potential PET-MAD, 2 runs (145 to 147 atoms): 4,283 to 7,541 s each on 16 vCPUs (AMD EPYC 9755, Intel Xeon 6975P-C).", "force constants on the learned potential PET-MAD, from which DFT's optimiser starts, 35 runs (145 to 147 atoms): 42 to 394 s each on 8 vCPUs (AMD EPYC 9755).", "r²SCAN relaxations of forms, paths and saddles in the DFT code, 40 runs (145 to 147 atoms): 11 to 353 s each on one H100.", "r²SCAN single point, with a search for lower electronic states, in the DFT code, 33 runs (127 to 147 atoms): 32 to 55 s each on one H100.", "PBEsol stresses of the perfect crystal, for its lattice, in the DFT code (1 atoms): 5 s on 16 vCPUs (AMD EPYC).", "PBEsol single point, with a search for lower electronic states, in the DFT code, 15 runs (127 to 147 atoms): 21 to 45 s each on one H100.", "RPBE stresses of the perfect crystal, for its lattice, in the DFT code (1 atoms): 4 s on 16 vCPUs (AMD EPYC).", "RPBE single point, with a search for lower electronic states, in the DFT code, 15 runs (127 to 147 atoms): 15 to 29 s each on one H100.", "r²SCAN single point, with a search for lower electronic states, in the DFT code (146 atoms): 46 s on one H200.", "PBEsol single point, with a search for lower electronic states, in the DFT code (146 atoms): 21 s on one H200.", "RPBE single point, with a search for lower electronic states, in the DFT code (146 atoms): 22 s on one H200.", "r²SCAN relaxations of forms, paths and saddles in the DFT code, 39 runs (127 to 129 atoms): 304 to 3,798 s each on 8 vCPUs (AMD EPYC 9755).", "r²SCAN single point, with a search for lower electronic states, in the DFT code (128 atoms): 265 s on 16 vCPUs (AMD EPYC).", "PBEsol single point, with a search for lower electronic states, in the DFT code (128 atoms): 143 s on 16 vCPUs (AMD EPYC).", "RPBE single point, with a search for lower electronic states, in the DFT code (128 atoms): 108 s on 16 vCPUs (AMD EPYC)."]}